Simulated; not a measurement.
{"formula": "WMo2Se4S2", "space_group": "P3m1", "property": "band gap", "method": {"name": "HSE06, without phonons or spin–orbit coupling, but for the values that name the coupling", "program": "dft", "known_error": "In our tests on 150 semiconductors to which it gave 1 to 4 eV, HSE06 missed the measured gap by 0.3 eV on average, and was up to about 1 eV too narrow in ionic ones."}, "notes": ["The change that spin–orbit coupling makes to the gap is from HSE06 made self-consistent with it.", "In our tests on 16 gaps under 4 eV, HSE06 with the coupling was 0.2 eV narrower than measured on average, and it can be 1 eV narrower in an ionic crystal."], "structure": {"cell": {"a": 3.255, "c": 19.965}, "sites": [["W", "1a", 0, 0, 0], ["Mo", "1a", 0, 0, 0.3498], ["Mo", "1b", "1/3", "2/3", 0.6801], ["Se", "1a", 0, 0, 0.5962], ["Se", "1a", 0, 0, 0.7639], ["Se", "1b", "1/3", "2/3", 0.2659], ["Se", "1b", "1/3", "2/3", 0.4337], ["S", "1b", "1/3", "2/3", 0.0769], ["S", "1b", "1/3", "2/3", 0.9231]], "relaxed_in": "r²SCAN+rVV10", "starting_structure": "a calculated one from the Alexandria database"}, "values": {"band_gap_eV": 1.18, "gap_type": "indirect", "valence_top_at": "A", "conduction_bottom_at": "K", "least_direct_gap_eV": 1.32, "least_direct_gap_at": "H", "band_gap_with_spin_orbit_eV": 1.13, "least_direct_gap_with_spin_orbit_eV": 1.21}, "ground_state": {"method": "r²SCAN+rVV10", "program": "dft", "energy_above_hull_meV_per_atom": 21, "band_gap_eV": 0.83, "band_gap_with_spin_orbit_eV": 0.8, "magnetic_order": "none"}, "run_times": {"this_property": ["HSE06 single point with band energies, 2 runs (9 atoms, bands at 3 k-points): 21 s (25 k-points) and 66 s (144 k-points) on 16 vCPUs (AMD EPYC).", "HSE06 single point (9 atoms, 144 k-points): 55 s on 16 vCPUs (AMD EPYC).", "HSE06+SOC single point with band energies (9 atoms, 25 k-points, bands at 3 k-points): 2.2 min on 16 vCPUs (AMD EPYC).", "Together these used 74 vCPU-minutes."]}}